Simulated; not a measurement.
{"fragment": "Al(CH3CH(CH2)CH3)(CH2CHCH2)", "formula": "AlC7H14", "abbreviations": {"CH3CH(CH2)CH3": "isobutyl, C4H9"}, "face": "IrAl(110)", "about": "Part of a network of reactions for the thermal atomic layer deposition of IrAl on itself. The slab was cut from the crystal at rev-vdW-DF2's lattice (a = 3.006 Å), and is 6.5 Å thick, with its lowest 50% of atoms held and Al and Ir outermost. In rev-vdW-DF2 it had the lowest surface energy, by only 1 to 3%, of 8 endings of 5 low-index faces that aren't polar, each in its smallest cell, at chemical potentials midway between those of the film's equilibria with its two neighbouring solids. In rev-vdW-DF2's tests of this slab with Cl, CO and an adatom, a finer k-mesh than the energies' moved an energy of adsorption by up to 0.04 eV (2.2%), a wider cell (where the site was the same) by 0.02 eV (1.0%), and more held layers by 0.08 eV (4.1%), where the percentages are of those energies' mean size.", "method": "Plane-wave PAW DFT. rev-vdW-DF2 made the structures and vibrations, from starts that learned potentials proposed, and r²SCAN+rVV10, optB88-vdW and RPBE are single points on those structures. optB88-vdW is close kin to rev-vdW-DF2, so their agreement shows little, and RPBE has no dispersion, so it binds large fragments too weakly. A star marks what is adsorbed. Each fragment is alone in its cell on a clean face, where a film that grows is crowded and rough. Energies are electronic, with no zero-point energy unless they say so. The slab is Al32Ir32, with its lowest 32 atoms held, in a cell of 1.02 nm² by 25 Å, with a dipole correction. Its k-mesh is 2×2 shifted for structures and 3×3 for energies, which are extrapolated from a Gaussian smearing of 0.2 eV. Each energy had a search for lower electronic states. rev-vdW-DF2's also tested for a magnet, and the other methods have spin only where it found one. Free molecules and solids were relaxed in rev-vdW-DF2 too, in cells and meshes of their own, and each method has one cutoff for them and the slab. Atoms count as bonded within 1.22 times the sum of their covalent radii plus 0.1 Å, and hollows of different stacking aren't told apart. Wavenumbers are with the slab held still, so by the reduced mass the stretch of a bond to one of its atoms is too low, by up to about half where that atom is much the lighter.", "search": "The learned potential PET-MAD relaxed 112 starts, which were made by docking it at random sites. It then tried 96 changes to the lowest. Another learned potential relaxed 144 more starts. DFT relaxed 5 of the proposed structures.", "known_errors": ["Against 9 binding energies of H, O and small molecules on Ru, Rh and Ir, derived from measurements, the mean absolute error was 0.33 eV (29% of the mean size) in rev-vdW-DF2, 0.49 (43%) in r²SCAN+rVV10, 0.33 (29%) in optB88-vdW and 0.29 (25%) in RPBE. In rev-vdW-DF2, all of them were too strong. RPBE's error is mostly that of NH₃ and two alkanes, which it binds too weakly or not at all. In rev-vdW-DF2, 7 differences between them of over 0.2 eV (0.61 on average) were 25% off, and 100% had the right sign. So rev-vdW-DF2 missed our pass mark (0.2 eV and 25%, with differences under 50% off and 85% right in sign). Trends between faces are barely tested. No measured case had a halogen, a precursor or a large ligand, or was on Mo or a compound.", "In all 26 whole reactions that were checked against tabulated enthalpies (of metal halides, carbonyls and RuO₄), all four methods put the way from the gaseous precursor to the film too far uphill, by a mean 1.6 to 1.9 eV a molecule (47% to 57% of the mean size). Their spread doesn't show this error, and how it's shared among the steps is unknown.", "A random 75 early fragments were searched again, about three times as hard and from another seed. In rev-vdW-DF2 that found a state over 0.1 eV lower (3% of a mean formation energy) in 6 of them, by at most 0.8 eV. The larger ones among them had had about 50 to 65 starts on PET-MAD, where later ones have 112."], "first_starts_that_became_something_else_on_PET-MAD": {"Al(CH3CH(CH2)CH3)* + CH2CHCH2*": 1}, "formation_energy_eV": {"reaction": "Al(solid) + 7 CH4(g) → Al(CH3CH(CH2)CH3)(CH2CHCH2)* + 7 H2(g)", "rev-vdW-DF2": 2.96, "r²SCAN+rVV10": 3.27, "optB88-vdW": 2.88, "RPBE": 5.28, "range": "2.40 eV, 67% of their mean size (0.39 eV without RPBE)", "signs": "agree"}, "in_rev-vdW-DF2": {"bonded": "Al to 2 Al and 2 Ir; C to 1 Al; C to 1 Ir (×2)", "bonds_to_the_slab_Å": {"Al1–Ir(s)": [2.53, 2.61], "Al1–Al(s)": [2.6, 3.17], "C15–Al(s)": [2.4], "C18–Ir(s)": [2.25], "C20–Ir(s)": [2.2]}, "own_bonds_Å": {"Al1–C2": 1.98, "C2–C5": 1.54, "C5–C7": 1.53, "C5–C11": 1.53, "Al1–C15": 2.16, "C15–C18": 1.51, "C18–C20": 1.43}, "bader_charge_e": 0.44, "bader_charges_e": {"Al1": 2.07, "C2": -0.66, "C5": 0.08, "C7": 0.02, "C11": 0.03, "C15": -0.72, "C18": -0.12, "C20": -0.13}, "work_function_eV": {"clean": 5.22, "with_it": 4.57}, "d_band_centre_of_the_bonded_atoms_when_clean_eV": -1.69, "largest_move_of_a_slab_atom_Å": 0.16, "wavenumbers_cm-1": "36 59 70 89 101 118 129 177 193 216 234 239 280 307 353 365 371 432 442 508 551 604 650 796 808 890 891 937 940 947 985 996 1012 1035 1052 1131 1156 1159 1176 1182 1285 1300 1317 1342 1360 1368 1385 1422 1429 1433 1444 1450 2755 2862 2889 2913 2921 2929 2932 2950 2974 2986 2987 2988 2994 3065", "poses_and_their_eV_above_it_on_the_structures_mesh": [["Al to 2 Al and 2 Ir; C to 1 Al; C to 1 Ir (×2)", 0.0], ["Al to 2 Al and 2 Ir; C to 1 Ir (×2); C to 1 Al", 0.01], ["Al to 1 Ir; C to 1 Ir (×2)", 0.23]], "structure_Å": "Al1 0.00 0.00 1.86; C2 0.99 -0.33 3.54; H3 0.30 -0.54 4.38; H4 1.46 0.65 3.77; C5 2.06 -1.43 3.46; H6 2.52 -1.42 2.44; C7 1.45 -2.81 3.67; H8 0.59 -2.97 3.00; H9 2.18 -3.61 3.49; H10 1.08 -2.91 4.71; C11 3.23 -1.19 4.43; H12 3.99 -1.98 4.33; H13 2.87 -1.19 5.47; H14 3.70 -0.22 4.24; C15 -1.81 1.07 2.34; H16 -1.61 0.74 3.38; H17 -1.76 2.17 2.35; C18 -3.20 0.60 1.98; H19 -3.38 -0.46 2.23; C20 -4.37 1.43 2.05; H21 -4.23 2.46 2.39; H22 -5.30 0.97 2.40; Al(s) -1.40 1.15 -0.02; Al(s) 2.11 -1.42 -0.04; Ir(s) 1.23 1.08 -0.18; Ir(s) -0.50 -1.40 -0.19; Ir(s) -3.98 1.08 -0.08"}, "run_times": ["a search for a fragment's poses with the learned potential PET-MAD (86 atoms): 1,490 s on 16 vCPUs (Intel Xeon).", "relaxations with a learned potential, and not DFT (86 atoms): 51 s on one shared H100.", "rev-vdW-DF2 relaxation of a slab, 6 runs (64 to 86 atoms): 18 to 316 s each on 16 vCPUs (AMD EPYC, Intel Xeon).", "rev-vdW-DF2 single point on a slab, with a search for lower electronic states, 3 runs (64 to 86 atoms): 13 to 217 s each on 16 vCPUs (AMD EPYC).", "r²SCAN+rVV10 single point on a slab, with a search for lower electronic states, 2 runs (64 to 86 atoms): 79 to 630 s each on 16 vCPUs (AMD EPYC, Intel Xeon).", "optB88-vdW single point on a slab, with a search for lower electronic states, 2 runs (64 to 86 atoms): 30 to 61 s each on 16 vCPUs (AMD EPYC, Intel Xeon).", "RPBE single point on a slab, with a search for lower electronic states, 2 runs (64 to 86 atoms): 19 to 75 s each on 16 vCPUs (AMD EPYC, Intel Xeon).", "rev-vdW-DF2 force constants of an adsorbate by finite differences in the DFT code, 4 runs (86 atoms): 392 to 1,420 s each on 16 vCPUs (AMD EPYC, Intel Xeon)."]}